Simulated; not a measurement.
{"formula": "TiTa(PO4)3", "space_group": "R3c", "property": "electric field gradients and quadrupole couplings", "method": {"name": "r²SCAN", "program": "dft", "known_error": "In our tests on 74 crystals, 83 quadrupole couplings of various elements lay typically 10% from the measured ones, and within 25% four times in five, though small ones can be far off."}, "notes": ["The gradients are for atoms at rest. Vzz is the tensor's principal value of largest size. A coupling is the size of eQVzz/h, for the isotope's tabulated quadrupole moment Q (Stone, IAEA, INDC(NDS)-0833, 2021). A site's number counts its element's sites in the structure's order.", "Spin–orbit coupling is left out, which can move the gradients at and beside Ta. In our tests it moved some heavy elements' by next to nothing, and Bi's in Bi₂Se₃ by over half.", "The remaining notes are on the crystal's structure and ground state.", "In a wide-gap oxide of Ti, V, Nb, Ta, Mo or W, the gap in r²SCAN is typically 0 to 15% below the measured edge of absorption, by our tests."], "structure": {"cell": {"a": 8.615, "c": 22.071}, "sites": [["Ti", "6a", 0, 0, 0.002], ["Ta", "6a", 0, 0, 0.2195], ["P", "18b", 0.0071, 0.2853, 0.1095], ["O", "18b", 0.0341, 0.1984, 0.054], ["O", "18b", 0.0286, 0.2011, 0.7679], ["O", "18b", 0.1656, 0.4698, 0.8327], ["O", "18b", 0.1692, 0.4693, 0.1195]], "relaxed_in": "r²SCAN", "starting_structure": "a calculated one from the Materials Project"}, "values": {"sites": {"Ti": {"Vzz_1e21_V_per_m2": 0.49, "asymmetry": 0.0, "Vzz_axis": "along c", "isotope": "49Ti", "quadrupole_coupling_size_MHz": 2.91, "highest_NQR_line_MHz": 0.624}, "Ta": {"Vzz_1e21_V_per_m2": 5.19, "asymmetry": 0.0, "isotope": "181Ta", "quadrupole_coupling_size_MHz": 398, "highest_NQR_line_MHz": 85.3}, "P": {"Vzz_1e21_V_per_m2": -2.08, "asymmetry": 0.32}, "O1": {"Vzz_1e21_V_per_m2": 9.81, "asymmetry": 0.04, "isotope": "17O", "quadrupole_coupling_size_MHz": 6.07, "highest_NQR_line_MHz": 1.82}, "O2": {"Vzz_1e21_V_per_m2": 9.67, "asymmetry": 0.06, "isotope": "17O", "quadrupole_coupling_size_MHz": 5.98, "highest_NQR_line_MHz": 1.79}, "O3": {"Vzz_1e21_V_per_m2": 9.96, "asymmetry": 0.04, "isotope": "17O", "quadrupole_coupling_size_MHz": 6.16, "highest_NQR_line_MHz": 1.85}, "O4": {"Vzz_1e21_V_per_m2": 9.62, "asymmetry": 0.05, "isotope": "17O", "quadrupole_coupling_size_MHz": 5.95, "highest_NQR_line_MHz": 1.79}}}, "ground_state": {"method": "r²SCAN", "program": "dft", "energy_above_hull_meV_per_atom": 0, "magnetic_order": "none"}, "run_times": {"this_property": ["r²SCAN single point with electric field gradients (34 atoms, 108 k-points): 14 s on 16 vCPUs (AMD EPYC)."]}}